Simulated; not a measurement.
{"formula": "AgBiCo2F8", "space_group": "Cmmm", "property": "refractive index and optical absorption", "method": {"name": "r²SCAN+U by independent particles, moved to HSE06's gap, without excitons, local fields, phonons or spin–orbit coupling", "program": "dft", "known_error": "We have no test on magnets, and in our tests on 54 other crystals with direct gaps over 1.2 eV, it missed the refractive index measured below the gap by 3% on average."}, "notes": ["In a magnet one shift for all transitions is crude, and those within an ion's own shell, which colour many such crystals, are missing. If p, d or f levels of Bi form a band edge, spin–orbit coupling mixes them, which can brighten a weak or forbidden transition, though not one that parity forbids, and can shrink the spread between polarisations.", "Spin–orbit coupling, which is left out, narrows the band gap by an estimated 0.38 eV, and may move the onsets by as much.", "The onsets share the error of HSE06's gap. In our tests on 44 magnetic insulators of 3d metals, HSE06 missed the measured gap, mostly an edge of absorption, by 0.7 eV on average, and was usually too wide.", "The remaining notes are on the crystal's structure and ground state.", "In our tests on five chlorides and bromides, the gap in r²SCAN with a U was up to 1.5 eV too narrow. We have tested no fluoride, whose gap may be several eV too narrow.", "With spin–orbit coupling a gap in r²SCAN+U is usually too narrow, so it needn't be nearer the real one than the gap without.", "r²SCAN+U can choose the wrong magnetic order, or give one to a crystal that really has none."], "structure": {"cell": {"a": 7.213, "b": 7.367, "c": 6.58}, "sites": [["Ag", "2a", 0, 0, 0], ["Bi", "2d", 0, 0, 0.5], ["Co", "4l", 0, 0.5, 0.2427], ["F", "4g", 0.3249, 0, 0], ["F", "4h", 0.3184, 0, 0.5], ["F", "8n", 0, 0.2279, 0.2685]], "relaxed_in": "r²SCAN+U (U = 2.3 eV on Co)", "starting_structure": "a calculated one from the Alexandria database"}, "values": {"refractive_index_at_long_wavelengths": 1.66, "electronic_permittivity": 2.76, "refractive_index_at_589_nm": 1.69, "refractive_index_at_589_nm_by_polarisation": {"along a": 1.66, "along b": 1.69, "along c": 1.72}, "birefringence_at_long_wavelengths": 0.051, "birefringence_at_589_nm": 0.058, "abbe_number": 33, "onset_of_direct_absorption_at_1_per_μm_eV": 4.2, "onset_above_band_gap_eV": 0.27, "onset_of_direct_absorption_at_10_per_μm_eV": 5.71, "direct_absorption_at_589_nm_per_μm": 0, "efficiency_of_an_ideal_solar_cell_0.5_μm_thick_by_direct_absorption_percent": 0.0}, "ground_state": {"method": "r²SCAN+U", "program": "dft", "energy_above_hull_meV_per_atom": 89, "magnetic_order": "antiferromagnetic"}, "notes_on_the_results": {"notes": ["Every transition is moved up by 1.05 eV, which makes the least direct gap 4.04 eV, as in HSE06. The band gap in HSE06 is 3.93 eV, and without phonons nothing is absorbed between the two.", "The transition across r²SCAN+U's least direct gap is forbidden or nearly so: its Kane energy 2|p|²/m is under 0.01 eV. No transition at that point up to 3.0 eV higher has a mean Kane energy of 1 eV.", "Some polarisation reaches 1 per μm at 4.09 eV, and at 4.40 eV all of them do, a spread of 0.31 eV. By axis, it is first reached at 4.09 eV along a, 4.40 eV along b and 4.18 eV along c.", "Up to 11 eV, the mean ε₂, smoothed by 0.1 eV, has peaks of 2.1 at 8.1 eV and 2.6 at 9.5 eV."]}, "run_times": {"this_property": ["HSE06 single point with band energies (24 atoms, 36 k-points, bands at 6 k-points, spin-polarised): 1.9 min on 16 vCPUs (AMD EPYC).", "r²SCAN+U single point with independent-particle optics (24 atoms, 120 k-points, 60-point k-mesh for the optics, 218 bands, k·p interpolation between the k-points, spin-polarised): 93 s on 16 vCPUs (AMD EPYC).", "r²SCAN+U single point with independent-particle optics (24 atoms, 120 k-points, 1 k-point for the optics, 59 empty bands, spin-polarised): 39 s on 16 vCPUs (AMD EPYC).", "Together these used 65 vCPU-minutes."]}}